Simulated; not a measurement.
{"formula": "HfPd12Cu6", "space_group": "R-3", "property": "electric field gradients and quadrupole couplings", "method": {"name": "r²SCAN", "program": "our DFT code", "known_error": "In our tests on 74 crystals, 83 quadrupole couplings of various elements lay typically 10% from the measured ones, and within 25% four times in five, though small ones can be far off."}, "notes": ["The gradients are for atoms at rest. Vzz is the tensor's principal value of largest size. A coupling is the size of eQVzz/h, for the isotope's tabulated quadrupole moment Q (Stone, IAEA, INDC(NDS)-0833, 2021). A site's number counts its element's sites in the structure's order.", "Spin–orbit coupling is left out, which can move the gradients at and beside Hf. In our tests it moved some heavy elements' by next to nothing, and Bi's in Bi₂Se₃ by over half."], "caution": "Some of these results are doubtful; see the notes after them.", "values": {"sites": {"Hf": {"Vzz_1e21_V_per_m2": -3.28, "asymmetry": 0.0, "isotope": "177Hf", "quadrupole_coupling_size_MHz": 267, "highest_NQR_line_MHz": 57.2}, "Pd1": {"Vzz_1e21_V_per_m2": 4.75, "asymmetry": 0.68, "isotope": "105Pd", "quadrupole_coupling_size_MHz": 75.9, "highest_NQR_line_MHz": 21.2}, "Pd2": {"Vzz_1e21_V_per_m2": 5.06, "asymmetry": 0.58, "isotope": "105Pd", "quadrupole_coupling_size_MHz": 80.7, "highest_NQR_line_MHz": 22.9}, "Cu": {"Vzz_1e21_V_per_m2": 0.71, "asymmetry": 0.45, "Vzz_axis": "at 73° to its shortest bond (to Pd)", "isotope": "63Cu", "quadrupole_coupling_size_MHz": 3.77, "highest_NQR_line_MHz": 1.95}}}, "structure": {"cell": {"a": 11.805, "c": 6.703}, "sites": [["Hf", "3a", 0, 0, 0], ["Pd", "18f", 0.0123, 0.1408, 0.6644], ["Pd", "18f", 0.0653, 0.5603, 0.6718], ["Cu", "18f", 0.0343, 0.2801, 0.3257]], "relaxed_in": "r²SCAN", "starting_structure": "a calculated one from the Alexandria database"}, "ground_state": {"method": "r²SCAN", "program": "our DFT code", "energy_above_hull_meV_per_atom": 40, "magnetic_order": "none"}, "notes_on_the_results": {"notes": ["By Löwdin's projections, Cu's d orbitals hold 9.78 electrons, and dxy + dx²−y² − (dxz + dyz)/2 − dz² is 0.00, with z along the axis of Vzz. These counts move charge from anions to cations, so they compare only between sites with like neighbours, and to about 0.03 electron. A positive imbalance makes Vzz more positive, but uneven p orbitals, which aren't counted, often outweigh it.", "The gradient at Pd1 and Pd2 is what is left of large parts that cancel. In our repeats of gradients over 0.3 × 10²¹ V/m² that passed our other checks, our DFT code's and VASP's sizes differed by over a quarter at 3 of 36 sites of Pd and 12 of 55 of Pt.", "At Hf, Pd1 and Pd2, a coarser mesh of k-points may change the gradient by up to a quarter, or by 0.04 × 10²¹ V/m² where it is small."]}, "run_times": {"this_property": ["Our DFT code, r²SCAN single point with electric field gradients, 2 runs (19 atoms): 35 s (392 k-points) and 55 s (756 k-points) on 16 vCPUs (Intel Xeon).", "Our DFT code, r²SCAN single point (19 atoms, 392 k-points): 32 s on 16 vCPUs (Intel Xeon).", "Together these used 33 vCPU-minutes."]}}